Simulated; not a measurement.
{"material": "amorphous SiO₂/largely crystalline HfO₂ with an oxide layer of 75% Mg and 25% Ca", "family": "dipole layers between amorphous silica and largely crystalline hafnia", "design": {"dopant": "Mg", "codopant": "Ca", "share": 25}, "added_cations_1e14_per_cm2": {"Ca": 1.81, "Mg": 5.44}, "method": "Learned potentials made this structure. NEP89 quenched the two films, and PET-MAD relaxed them, and then, with every mass set to 25 u, melted the middle of the stack at 5000 K, held it at 3200 K for 4.5 ps, cooled it to 1400 K in 9 ps and then to 100 K, and relaxed it. r²SCAN at 500 eV (PAW, Γ point, dipole correction) then relaxed it for up to 12 steps, towards 0.12 eV/Å. Atoms tagged 0 stayed where the potentials put them, and those tagged 2 moved as one body. The undoped stacks' and crystalline oxides' values were calculated beforehand in the DFT code, with the same PAW files. A threshold shift is the vacuum step of a blank, which is the same stack with a layer of HfO₂, less this stack's.", "check_against_measurements": "This method missed its check: for six elements, differences between mean shifts were 0.32 V off, where 0.25 was allowed and predicting no change gives 0.44. That supports a large change's direction, and not its size. The other quantities are unchecked. No measured shift was compared for Ca.", "limits": "There is no silicon channel, gate metal or fixed charge, and the layer was put at the interface by hand. The potentials have no explicit long-range electrostatics. PET-MAD's energies favour large dipoles more than r²SCAN's do, so it probably exaggerates differences between layers. The slab's free faces can set its gap. The melt's height is fixed by an assumed volume for each oxide, which the added thickness mostly repeats.", "note": "This is one small glass. Its step scatters from glass to glass by 0.6 to 1.2 V, depending on the layer, so only the mean of many is a prediction. A state's shares are as the DFT code divides it among the atoms, and another division would give other shares.", "zero_of_the_shifts": "The blank only adds HfO₂ to HfO₂, which should shift nothing, yet its vacuum step lies 0.26 ± 0.05 V from that of the stack with no layer, for an unknown cause. So the zero of these shifts is unsure by about that much, and those from the blank were mostly more negative than the measured ones.", "threshold_shift_of_all_cells_V": {"mean": -0.391, "standard_error": 0.074, "cells": 128, "mean_from_the_stack_with_no_layer": -0.126}, "r2SCAN": {"vacuum_step_hafnia_less_silica_eV": -1.382, "slab_gap_eV": 4.143, "highest_filled_state_shares": {"O": 0.95, "Si": 0.02, "Hf": 0.02, "Mg": 0.01, "Ca": 0.0}, "lowest_empty_state_shares": {"O": 0.39, "Si": 0.0, "Hf": 0.61, "Mg": 0.0, "Ca": 0.0}, "threshold_shift_V": 0.043, "largest_force_left_eV_per_angstrom": 0.077, "dopants": {"Ca": {"effective_coordination_number": 4.77, "oxygen_bond_angstrom": 2.35, "share_of_its_oxygens_on_Si": 0.67, "share_of_its_oxygens_on_Hf": 0.56}, "Mg": {"effective_coordination_number": 4.09, "oxygen_bond_angstrom": 2.012, "share_of_its_oxygens_on_Si": 0.67, "share_of_its_oxygens_on_Hf": 0.57}}, "Si_O_Si_bridges": 39, "oxygens_on_one_Si": 18, "O_O_bonds": 0}, "structure_from_the_learned_potentials": {"cell_angstrom": [10.5, 10.5, 29.0], "elements": "O Si O O O O Si O O O Si O O O Si O O Si O Si O Si O O O Si O Si Si O Si Si O O O O Si O O O O O Si O O O O O Si Si Si Si O O O O O O O O Si O O Si Si Si O O Si O Si O Hf O O O Hf Hf Hf O O O Hf Hf O O O Hf Hf O O Hf O O O O Hf O O Hf Hf Hf O O O O O O Hf O Hf O O O O O Hf O Hf Hf O Hf O Hf O O O O O O Hf O Hf O O O O O Hf Hf O O O O Mg O O O Mg O O O Mg Mg Ca Ca O Mg O Mg", "tags": "1010111101100101101110101000101111011100001000010010101001000001011011002222222111221221121211111221122211222111212121212121212122112212121112111111111111111111", "positions_angstrom": [[5.783, 1.462, 13.133], [9.276, 6.598, 9.148], [1.845, 10.455, 11.207], [2.996, 5.014, 5.431], [8.644, 6.059, 10.566], [10.382, 0.756, 13.014], [2.186, 2.227, 14.832], [1.395, 6.95, 14.763], [1.563, 6.036, 7.162], [0.215, 4.742, 11.274], [1.276, 1.04, 12.296], [9.256, 2.443, 7.715], [2.486, 1.594, 9.155], [4.681, 7.902, 14.748], [8.118, 1.306, 7.604], [7.77, 0.839, 11.564], [3.669, 6.179, 12.317], [5.619, 5.34, 8.702], [4.108, 1.162, 11.159], [3.028, 0.463, 10.206], [7.799, 0.038, 14.074], [3.418, 9.474, 7.685], [5.346, 10.202, 16.13], [8.483, 7.932, 8.629], [2.735, 9.627, 15.844], [4.455, 5.193, 6.133], [5.246, 6.572, 5.771], [1.819, 4.564, 6.498], [5.36, 6.395, 14.922], [4.248, 5.209, 7.791], [3.837, 0.258, 16.209], [1.235, 3.742, 10.495], [4.289, 4.287, 18.008], [1.177, 2.432, 11.442], [0.328, 7.123, 9.094], [6.807, 4.115, 17.845], [10.3, 7.406, 15.043], [2.688, 4.451, 10.456], [0.644, 3.569, 9.002], [4.739, 2.2, 7.848], [10.146, 8.079, 6.72], [4.772, 8.794, 7.109], [6.83, 0.178, 12.777], [6.522, 4.073, 8.182], [7.016, 1.912, 6.57], [3.622, 9.763, 9.287], [6.17, 6.789, 8.229], [8.629, 3.238, 10.566], [5.922, 2.996, 7.091], [5.887, 7.631, 6.856], [7.524, 2.009, 10.474], [8.675, 8.676, 7.204], [6.678, 7.832, 17.942], [8.685, 10.321, 7.252], [1.847, 3.698, 14.269], [0.257, 4.085, 6.395], [2.465, 3.141, 7.019], [2.331, 1.251, 13.516], [2.119, 8.528, 7.538], [7.323, 1.287, 9.019], [10.026, 3.853, 7.848], [3.101, 0.407, 6.952], [5.366, 3.873, 5.831], [9.085, 4.642, 11.313], [0.922, 7.451, 7.601], [5.04, 2.239, 11.91], [4.318, 3.647, 12.291], [9.201, 5.213, 8.249], [3.985, 4.948, 11.318], [5.189, 5.335, 10.266], [3.167, 1.871, 7.7], [7.318, 8.254, 6.366], [9.678, 2.442, 22.04], [8.323, 9.446, 23.5], [3.072, 5.942, 23.51], [8.323, 5.941, 23.502], [9.691, 5.941, 22.033], [7.021, 4.189, 23.139], [9.69, 9.443, 22.031], [9.463, 5.883, 19.963], [6.13, 2.729, 10.824], [3.789, 0.415, 17.859], [1.776, 7.692, 23.14], [7.028, 7.692, 23.131], [1.676, 5.958, 19.804], [8.264, 0.706, 21.55], [5.873, 2.444, 23.568], [10.313, 2.476, 17.468], [10.468, 9.558, 17.98], [3.014, 4.184, 21.559], [4.14, 9.389, 19.858], [1.768, 0.694, 23.147], [9.39, 4.415, 17.849], [4.176, 7.704, 17.708], [6.97, 5.953, 19.617], [6.929, 9.523, 19.731], [5.53, 9.503, 18.222], [0.62, 2.442, 23.569], [5.543, 4.19, 21.755], [5.639, 5.868, 18.098], [2.91, 4.266, 19.396], [4.438, 5.942, 22.037], [0.295, 4.19, 21.757], [5.883, 5.947, 23.56], [1.609, 9.201, 19.228], [9.434, 2.446, 19.658], [3.027, 7.694, 21.556], [5.542, 0.696, 21.755], [4.426, 2.443, 22.047], [1.308, 3.905, 18.208], [2.649, 0.518, 19.463], [4.231, 6.014, 19.848], [5.884, 9.441, 23.561], [6.419, 0.902, 18.087], [5.553, 7.694, 21.743], [6.878, 2.536, 19.937], [7.021, 0.695, 23.139], [9.11, 0.611, 17.616], [4.438, 9.444, 22.039], [2.963, 7.647, 15.946], [3.064, 2.445, 23.528], [2.864, 7.588, 19.349], [8.265, 4.183, 21.551], [8.067, 4.137, 19.477], [0.631, 5.946, 23.564], [1.728, 7.079, 17.53], [3.072, 9.445, 23.511], [1.041, 0.986, 18.384], [0.294, 0.696, 21.756], [3.013, 0.706, 21.561], [8.061, 7.754, 19.446], [3.89, 5.725, 15.3], [1.77, 4.189, 23.146], [8.315, 2.444, 23.519], [9.392, 6.121, 15.505], [0.305, 7.693, 21.747], [8.809, 2.856, 15.918], [8.278, 7.694, 21.546], [7.958, 0.836, 19.461], [0.253, 5.856, 18.376], [9.44, 9.58, 19.802], [0.63, 9.439, 23.563], [3.543, 1.764, 15.645], [9.551, 7.862, 13.656], [8.217, 6.391, 13.615], [8.672, 4.644, 12.859], [0.866, 1.955, 15.778], [6.066, 9.361, 12.341], [9.576, 9.799, 13.99], [9.626, 7.647, 18.141], [10.326, 8.857, 15.891], [6.364, 5.918, 16.105], [5.448, 2.649, 18.541], [2.559, 5.42, 13.884], [7.264, 1.092, 15.95], [9.946, 2.972, 13.987], [6.257, 6.337, 13.565], [5.105, 7.792, 12.743], [3.74, 2.372, 19.81], [8.108, 4.722, 16.347]]}, "structure_after_r2SCAN": {"cell_angstrom": [10.5, 10.5, 29.0], "elements": "O Si O O O O Si O O O Si O O O Si O O Si O Si O Si O O O Si O Si Si O Si Si O O O O Si O O O O O Si O O O O O Si Si Si Si O O O O O O O O Si O O Si Si Si O O Si O Si O Hf O O O Hf Hf Hf O O O Hf Hf O O O Hf Hf O O Hf O O O O Hf O O Hf Hf Hf O O O O O O Hf O Hf O O O O O Hf O Hf Hf O Hf O Hf O O O O O O Hf O Hf O O O O O Hf Hf O O O O Mg O O O Mg O O O Mg Mg Ca Ca O Mg O Mg", "tags": "1010111101100101101110101000101111011100001000010010101001000001011011002222222111221221121211111221122211222111212121212121212122112212121112111111111111111111", "positions_angstrom": [[5.775, 1.499, 13.11], [9.276, 6.598, 9.148], [1.828, 10.458, 11.183], [2.996, 5.014, 5.431], [8.624, 6.075, 10.556], [10.341, 0.79, 12.948], [2.144, 2.313, 14.732], [1.339, 7.031, 14.623], [1.563, 6.036, 7.162], [0.191, 4.753, 11.271], [1.243, 1.054, 12.248], [9.256, 2.443, 7.715], [2.486, 1.594, 9.155], [4.642, 7.995, 14.597], [8.118, 1.306, 7.604], [7.77, 0.882, 11.554], [3.608, 6.224, 12.23], [5.619, 5.34, 8.702], [4.096, 1.174, 11.154], [3.024, 0.467, 10.201], [7.755, 0.031, 14.019], [3.418, 9.474, 7.685], [5.294, 10.293, 15.964], [8.483, 7.932, 8.629], [2.684, 9.729, 15.642], [4.455, 5.193, 6.133], [5.246, 6.572, 5.771], [1.819, 4.564, 6.498], [5.304, 6.482, 14.762], [4.248, 5.209, 7.791], [3.787, 0.35, 16.036], [1.221, 3.762, 10.489], [4.201, 4.409, 17.836], [1.151, 2.44, 11.4], [0.328, 7.123, 9.094], [6.719, 4.216, 17.677], [10.252, 7.474, 14.906], [2.676, 4.454, 10.425], [0.644, 3.569, 9.002], [4.739, 2.2, 7.848], [10.146, 8.079, 6.72], [4.772, 8.794, 7.109], [6.799, 0.202, 12.724], [6.522, 4.073, 8.182], [7.016, 1.912, 6.57], [3.622, 9.763, 9.287], [6.17, 6.789, 8.229], [8.617, 3.259, 10.534], [5.922, 2.996, 7.091], [5.887, 7.631, 6.856], [7.513, 2.033, 10.458], [8.675, 8.676, 7.204], [6.614, 7.936, 17.77], [8.685, 10.321, 7.252], [1.806, 3.766, 14.132], [0.257, 4.085, 6.395], [2.465, 3.141, 7.019], [2.296, 1.286, 13.459], [2.119, 8.528, 7.538], [7.323, 1.287, 9.019], [10.026, 3.853, 7.848], [3.101, 0.407, 6.952], [5.366, 3.873, 5.831], [9.058, 4.655, 11.29], [0.922, 7.451, 7.601], [5.024, 2.268, 11.885], [4.312, 3.678, 12.265], [9.201, 5.213, 8.249], [3.964, 4.966, 11.288], [5.185, 5.344, 10.257], [3.167, 1.871, 7.7], [7.318, 8.254, 6.366], [9.588, 2.554, 21.869], [8.233, 9.558, 23.329], [2.983, 6.054, 23.339], [8.233, 6.053, 23.33], [9.601, 6.053, 21.862], [6.932, 4.301, 22.968], [9.601, 9.555, 21.86], [9.376, 5.993, 19.795], [6.112, 2.743, 10.79], [3.7, 0.467, 17.685], [1.686, 7.803, 22.969], [6.938, 7.804, 22.96], [1.593, 6.068, 19.644], [8.175, 0.818, 21.379], [5.783, 2.556, 23.397], [10.24, 2.582, 17.35], [10.398, 9.665, 17.836], [2.925, 4.296, 21.388], [4.06, 9.494, 19.697], [1.678, 0.806, 22.976], [9.31, 4.526, 17.7], [4.108, 7.82, 17.547], [6.883, 6.057, 19.444], [6.842, 9.629, 19.564], [5.452, 9.598, 18.06], [0.531, 2.554, 23.398], [5.454, 4.302, 21.584], [5.564, 5.977, 17.929], [2.832, 4.374, 19.222], [4.349, 6.054, 21.866], [0.205, 4.301, 21.586], [5.793, 6.059, 23.389], [1.535, 9.306, 19.068], [9.349, 2.554, 19.492], [2.937, 7.806, 21.384], [5.453, 0.808, 21.584], [4.336, 2.555, 21.875], [1.226, 4.008, 18.057], [2.58, 0.616, 19.295], [4.154, 6.127, 19.674], [5.794, 9.552, 23.39], [6.329, 1.007, 17.929], [5.464, 7.806, 21.572], [6.794, 2.648, 19.775], [6.932, 0.807, 22.968], [9.029, 0.701, 17.466], [4.348, 9.556, 21.868], [2.909, 7.751, 15.79], [2.974, 2.557, 23.357], [2.786, 7.692, 19.186], [8.176, 4.295, 21.38], [7.977, 4.25, 19.31], [0.542, 6.058, 23.393], [1.664, 7.187, 17.373], [2.982, 9.557, 23.34], [0.96, 1.094, 18.257], [0.205, 0.808, 21.585], [2.924, 0.818, 21.39], [7.982, 7.861, 19.276], [3.831, 5.831, 15.166], [1.68, 4.301, 22.975], [8.225, 2.556, 23.348], [9.351, 6.201, 15.397], [0.215, 7.805, 21.576], [8.758, 2.934, 15.793], [8.188, 7.806, 21.375], [7.866, 0.939, 19.297], [0.172, 5.968, 18.216], [9.355, 9.683, 19.644], [0.541, 9.551, 23.392], [3.513, 1.884, 15.538], [9.503, 7.908, 13.514], [8.16, 6.453, 13.501], [8.618, 4.663, 12.826], [0.825, 2.052, 15.675], [6.027, 9.42, 12.22], [9.537, 9.832, 13.899], [9.555, 7.76, 17.992], [10.28, 8.932, 15.738], [6.314, 6.021, 15.942], [5.369, 2.762, 18.369], [2.467, 5.514, 13.778], [7.211, 1.19, 15.819], [9.92, 3.008, 13.894], [6.196, 6.4, 13.403], [5.043, 7.853, 12.59], [3.666, 2.478, 19.632], [8.044, 4.799, 16.192]]}, "run_times": ["melt and quench of 2 cells with the learned potential PET-MAD, 64 runs (160 atoms): 2,763 to 6,867 s each on 4 vCPUs (AMD EPYC).", "r²SCAN relaxation, 128 runs (160 atoms): 96 to 1,149 s each on 16 vCPUs (AMD EPYC, Intel Xeon).", "HSE06 single point, 4 runs (160 atoms): 396 to 776 s each on 16 vCPUs (AMD EPYC, Intel Xeon)."]}